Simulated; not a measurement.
{"formula": "MoSe2", "space_group": "P6_3/mmc", "property": "vacancy", "of": {"defect": "Se vacancy", "charge": 0}, "method": {"name": "r²SCAN+rVV10 supercell, relaxed in a fixed cell", "program": "dft", "known_error": "In 25 pure metals the vacancy's energy was 0.3 eV from the measured one on average and up to 1.1 eV off, and five vacancies other than O's in compounds with a gap were 0.2 to 1.1 eV too low; no alloy or metallic compound was checked, and of magnetic compounds only two oxides, whose O vacancies were 0.3 and 0.9 eV too high."}, "notes": ["It is in a supercell of 72 atoms that repeats every 11.5 Å.", "In the compound the chemical potential of Se is at most its element's, and wherever it is lower, the vacancy costs less by as much.", "Only the neutral defect was calculated, though in a crystal with a gap a charged one may cost less."], "caution": "The crystal's structure or ground state is in some doubt; see the notes after the results.", "values": {"formation_energy_with_its_atom_put_in_its_element_eV": 3.04, "the_same_with_no_atom_moved_eV": 3.27, "element_as": "trigonal Se (space group P3_121)", "change_of_net_moment_muB": 0.0}, "structure": {"cell": {"a": 3.305, "c": 13.092}, "sites": [["Mo", "2c", "1/3", "2/3", 0.25], ["Se", "4f", "1/3", "2/3", 0.6234]], "relaxed_in": "r²SCAN+rVV10", "starting_structure": "a calculated one from the Materials Project"}, "ground_state": {"method": "r²SCAN+rVV10", "program": "dft", "energy_above_hull_meV_per_atom": 0, "magnetic_order": "none"}, "notes_on_the_results": {"notes": ["Relaxing moves the nearest atoms: 3 Mo by 0.04 Å inwards on average.", "The crystal's gap in r²SCAN+rVV10 is 0.98 eV, and the vacancy leaves no level deep in it, and no free electrons or holes. Its empty levels lie down to about 0.2 eV under the conduction band, and its filled levels lie in the valence band or near it, so any electrons that it frees have gone there.", "A learned potential (PET-OMat) gave DFT its first guess, and found no other low minimum by pushing the atoms around this vacancy.", "The remaining notes are on the crystal's structure and ground state.", "At its size, the gap in r²SCAN+rVV10 is typically 20 to 40% too narrow, by our tests, and can be under half the real one."]}, "run_times": {"this_property": ["The learned potential PET-OMat, relaxations of a supercell with a vacancy (71 atoms, 1 defect position): 27 s on 16 vCPUs (AMD EPYC).", "r²SCAN+rVV10 relaxation in a fixed cell, 2 runs (2×2×2 k-mesh): 2.4 min (72 atoms, 3 steps) and 3.8 min (71 atoms, 4 steps) on 16 vCPUs (AMD EPYC).", "r²SCAN+rVV10 single point, 4 runs (71 atoms): from 56 s (2×2×2 k-mesh) to 4.0 min (48 k-points) on 16 vCPUs, summing to 11 min.", "r²SCAN+rVV10 single point, 2 runs (6 atoms): 6 s (96 k-points) and 9 s (576 k-points) on 4 vCPUs (Intel Xeon).", "Together these used 4.7 vCPU-hours.", "Its runs, timed or not, include those on the perfect crystal, but not any shared ones behind its element's energy."]}}